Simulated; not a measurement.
{"property": "adsorption energy beyond DFT", "adsorbate": "HF", "adsorbate_name": "hydrogen fluoride", "adsorbate_formula": "HF", "surface": "dried amorphous SiO₂, with strained, exposed Si and 1.4 free OH per nm²", "series": ["Adsorption of the hydrides of C, N, O and F on dried amorphous SiO₂, with strained, exposed Si and 1.4 free OH per nm², changing the element", "Adsorption of the hydrogen halides on dried amorphous SiO₂, with strained, exposed Si and 1.4 free OH per nm², changing the halogen", "Adsorption of fluorinating gases on dried amorphous SiO₂, with strained, exposed Si and 1.4 free OH per nm², changing the gas", "Adsorption of HF on amorphous SiO₂, changing how the surface is ended"], "definition": "The energy of the slab with one adsorbate, less those of the relaxed clean slab and the free adsorbate, so that a negative one means binding. It has no zero-point, thermal or spin–orbit term.", "slab": "The slab was cut from a glass that the learned potential PET-MAD-S 1.6 quenched from the melt, and that r²SCAN+rVV10 relaxed to zero stress. Its lower part is held, and the cut bonds there are capped with H or OH. That potential chose which silanols to condense, and annealed the top, and r²SCAN+rVV10 then chose among several forms. Its cell has 58 O, 29 Si and 8 H, and one adsorbate on one side, which is 0.69 per nm².", "structures": "A value beyond DFT is from single points on r²SCAN+rVV10's lattice and structures, and not at its own minimum. The structure with the adsorbate is the lowest found in which it stays whole, from poses that learned potentials proposed. No atom of it is within bonding distance of the surface. It donates 1 hydrogen bond and accepts 1 hydrogen bond. Within the slab 1 Si–O bond formed.", "methods": {"RPA": "Exact exchange and the RPA's correlation on PBEsol's orbitals, with PAW, cutoffs of 570 eV for the orbitals and 200 eV for the response, and the DFT code's own corrections for that cutoff and for the mesh. It takes the whole slab, without spin, in a cell 20 Å high, with the Γ point, and the free adsorbate in a box. rSE adds renormalised single excitations.", "CCSD(T)-corrected": "The slab's value in RPA+rSE, plus CCSD(T)'s less RPA+rSE's on the slab's atoms that lie round the adsorbate, which are cut alike from the clean slab. With H on their 15 cut bonds they make the cluster H16O12Si8. CCSD(T) is MP2, extrapolated from triple- and quadruple-zeta sets with half of the counterpoise correction, plus its difference from MP2 in the smaller set, with frozen cores, frozen natural orbitals and a tolerance of 1 meV. The sets are correlation-consistent, with diffuse functions on F and O. The cluster's RPA is extrapolated like its MP2, and its functionals take the larger set.", "the functionals": "Plane-wave PAW DFT, with a dipole correction and Gaussian smearing of 0.01 eV, extrapolated to none. r²SCAN+rVV10 relaxed the slabs at a cutoff of 570 eV with the Γ point. rev-vdW-DF2, RPBE-D3, HSE06-D3 and ωB97M-V are self-consistent single points on those structures, at 510 eV (570 for ωB97M-V). D3 is the dftd3 library's, with zero damping for RPBE and Becke–Johnson damping for HSE06. The free adsorbate is in a box, at Γ. The DFT code's cutoffs are the middle of a smooth edge, and its single points have its search for lower electronic states. The slab's runs have no spin, and that with the adsorbate was tested for a magnetic state."}, "known_errors": {"beyond DFT": "This sort of face and adsorbate is unchecked against measurements. Against 14 measured energies of small molecules on hydroxylated silica, CCSD(T)-corrected erred by 0.43 eV (79%) on average, nearly all by binding too strongly, which missed our marks; r²SCAN+rVV10 erred by 0.51 eV (95%) in the same cases. All but one set a powder against the best site of one patch of glass, which is a hollow or a strained Si. In tests of convergence alone, a finer mesh or a higher response cutoff moved the RPA by 0.01 eV (1%) on average. A larger cluster moved the corrected value by 0.01 eV (1%). It also keeps the difference between RPA+rSE in plane waves and in Gaussians, which was 0.02 eV (2%) on average and 0.09 eV at most.", "the functionals": "Against 14 measured energies of small molecules on hydroxylated silica, r²SCAN+rVV10 failed our check. It missed them by 0.51 eV on average (95% of their mean), mostly binding too strongly, and changes between like cases by 0.30 eV (326%). The other methods' errors in the energies were 83% in rev-vdW-DF2, 78% in RPBE-D3, 101% in HSE06-D3 and 93% in ωB97M-V. All but one of those cases set a powder against the best site of a small patch of glass, which has deep hollows and strained Si. They leave out additions across a Si–O bond, by a rule made after the first results. On quartz, the one crystal, r²SCAN+rVV10's error was 5%. None of those adsorbates had F. In 76 adsorptions of molecules on silicon and, less often, its oxide and nitride, mostly weak ones, the mean differences from our values corrected to CCSD(T) were 8% (0.05 eV) for r²SCAN+rVV10, 10% for rev-vdW-DF2, 12% for ωB97M-V, 15% for RPBE-D3 and 17% for HSE06-D3. In 70 random cases, two searches that were at least as thorough as this one differed by over 0.05 eV in five (by up to 1.2 eV, or about 50%), and in a sixth only one of them found a minimum with the molecule whole. So a lower structure is missed in a few per cent or more. In 25 cases, 1.3 to 2 times the area moved the energy by 0.02 eV on average (1%), and 0.19 at most. In 27 cases on nine crystalline faces, a slab half as thick again moved it by 0.01 eV on average (1%) and 0.08 at most, but on rutile TiO₂(110) the thickness moved it by up to 0.3 eV (12%). "}, "notes": ["This is one patch of 1.5 nm² of one glass, whose sites differ from each other and from other patches'. It has strained small rings, and hollows about 5 Å deep. Its two silanols are a vicinal pair, with no hydrogen bond. One top Si is strongly flattened, and may be unusually reactive.", "The energies here count from a higher, metastable form."], "adsorption_energy_eV": {"CCSD(T)-corrected": -0.6, "RPA+rSE": -0.74, "RPA": -0.57, "r²SCAN+rVV10": -0.76, "rev-vdW-DF2": -0.67, "RPBE-D3": -0.56, "HSE06-D3": -0.67, "ωB97M-V": -0.69}, "agreement": "All the methods agree on the sign.", "by_how_much_each_binds_more_than_that_CCSD(T)_value_percent": {"RPA+rSE": 23, "RPA": -5, "r²SCAN+rVV10": 27, "rev-vdW-DF2": 12, "RPBE-D3": -7, "HSE06-D3": 12, "ωB97M-V": 15}, "parts_of_RPA+rSE_eV": {"without_correlation": 0.2, "RPA_correlation": -0.77, "single_excitations": -0.17}, "the_cluster": {"adsorption_energy_on_it_alone_eV": {"r²SCAN+rVV10": -0.38, "ωB97M-V": -0.3, "Hartree–Fock": 0.38, "MP2": -0.27, "RPA": -0.19, "RPA+rSE": -0.4, "CCSD(T)": -0.26}, "the_slab's_CCSD(T)_value_with_r²SCAN+rVV10_in_place_of_RPA+rSE_eV": -0.64, "whole_counterpoise_correction_of_extrapolated_MP2_eV": 0.014, "largest_T1_diagnostic": 0.013, "structure": {"about": "In Å, with z along the outward normal. The cluster's last 15 H are its caps.", "adsorbate": ["F 0.00 0.00 0.00", "H -0.22 0.92 -0.18"], "cluster": ["Si 0.92 0.33 -3.57", "O 2.37 0.94 -3.22", "O 0.81 -1.19 -3.06", "Si -1.14 2.41 -3.12", "Si -0.49 -2.15 -2.82", "Si -0.65 5.37 -3.03", "O -0.22 3.76 -2.62", "O -0.22 1.16 -2.75", "O -1.76 -1.26 -2.31", "Si 3.07 1.60 -1.91", "O -2.45 2.72 -2.22", "O -0.19 -3.28 -1.71", "O 2.00 4.54 -1.48", "O 1.85 2.18 -0.96", "Si -2.23 2.92 -0.56", "Si 0.79 3.47 -0.92", "Si -0.03 -3.46 -0.08", "O 0.25 4.70 0.06", "O -0.63 2.46 -0.43", "O -0.98 -2.46 0.75", "H -0.79 -1.51 0.65", "H 0.65 0.49 -5.02", "H -1.31 2.29 -4.59", "H -0.80 -2.70 -4.16", "H -1.60 5.25 -4.17", "H 0.66 6.04 -3.22", "H -1.36 5.93 -1.84", "H -2.60 -0.94 -2.65", "H 4.03 2.64 -2.36", "H 3.90 0.53 -1.29", "H 2.07 4.94 -2.35", "H -3.32 2.07 -0.03", "H -2.28 4.31 -0.03", "H 1.39 -3.16 0.21", "H -0.50 -4.80 0.34", "H -0.53 5.23 -0.10"]}}, "run_times": ["r²SCAN+rVV10 and ωB97M-V on capped clusters or the free adsorbate, in a quadruple-zeta basis, in the DFT code (38 atoms): 13 s on one H200.", "r²SCAN+rVV10 and ωB97M-V on capped clusters or the free adsorbate, in a quadruple-zeta basis, in the DFT code (2 atoms): 3 s on 16 vCPUs (AMD EPYC).", "MP2 on capped clusters or the adsorbate, in triple- and quadruple-zeta bases, in the DFT code (38 atoms): 114 s on one H200.", "MP2 on capped clusters or the adsorbate, in triple- and quadruple-zeta bases, in the DFT code (2 atoms): 3 s on 16 vCPUs (AMD EPYC).", "the RPA on PBEsol's orbitals, for capped clusters or the adsorbate, in triple- and quadruple-zeta bases, in the DFT code (38 atoms): 121 s on one H200.", "the RPA on PBEsol's orbitals, for capped clusters or the adsorbate, in triple- and quadruple-zeta bases, in the DFT code (2 atoms): 4 s on 16 vCPUs (AMD EPYC).", "CCSD(T) on capped clusters or the free adsorbate, in a triple-zeta basis, in the DFT code (38 atoms): 30 s on one H200.", "CCSD(T) on capped clusters or the free adsorbate, in a triple-zeta basis, in the DFT code (2 atoms): 2 s on 16 vCPUs (AMD EPYC).", "the RPA on PBEsol's orbitals, in the DFT code, 2 runs (95 to 97 atoms): 55 to 56 s each on one H200.", "the RPA on PBEsol's orbitals, in the DFT code (2 atoms): 12 s on one H100."]}